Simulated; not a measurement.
{"formula": "VMnFeCo", "space_group": "F-43m", "property": "plasma frequency and Fermi velocity", "method": {"name": "r²SCAN", "program": "The DFT code and BoltzTraP2 26.3.1", "known_error": "In our tests on 28 metals, its plasma frequencies missed the measured ones by 13% in the median and were mostly too high, most of all in the magnets Fe and FeSn, at 1.7 and 2.6 times the measured."}, "notes": ["BoltzTraP2 interpolated the bands from 145 irreducible k-points. The sums over the Fermi surface are at 300 K, without spin–orbit coupling. The plasma frequency is Drude's, unscreened. All electrons are taken to have one mean free path λ, which isn't calculated. Correlations that make electrons heavier are left out.", "These are the figures of the magnetic order that is given, and can change much with that order.", "The remaining notes are on the crystal's structure and ground state.", "r²SCAN puts the magnetic metals Cr, Fe and Co too low in energy beside many of their compounds, so one that has been made can seem unstable, most of all where that element is among its competing phases.", "r²SCAN can give a metal moments that are too large, or that the real one lacks, and can choose the wrong order."], "values": {"plasma_frequency_eV": 3.86, "rms_fermi_velocity_1e5_m_per_s": 4.8, "resistivity_times_mean_free_path_1e-16_ohm_m2": 16.8, "spin_polarisation_of_current_percent": 89}, "structure": {"cell": {"a": 5.822}, "sites": [["V", "4a", 0, 0, 0], ["Mn", "4c", 0.25, 0.25, 0.25], ["Fe", "4d", 0.75, 0.75, 0.75], ["Co", "4b", 0.5, 0.5, 0.5]], "relaxed_in": "r²SCAN", "starting_structure": "a calculated one from the Alexandria database"}, "ground_state": {"method": "r²SCAN", "program": "dft", "energy_above_hull_meV_per_atom": 19, "magnetic_order": "ferrimagnetic"}, "notes_on_the_results": {"notes": ["The mean plasma frequency is 3.75 eV for the majority spin and 0.91 eV for the minority spin, which add in squares. In these sums the two spins have 0.27 and 0.03 states per eV and atom, with root-mean-square velocities of 4.94 and 3.46 × 10⁵ m/s. With one relaxation time, the current's spin polarisation is 89%, in favour of the majority spin."]}, "run_times": {"this_property": ["r²SCAN single point with band energies, 3 runs (4 atoms, 16×16×16 k-mesh, spin-polarised): from 28 s (bands at 320 k-points) to 32 s (bands at 145 k-points) on 4 vCPUs, summing to 91 s.", "BoltzTraP2, band interpolation and Boltzmann transport, 2 runs (4 atoms): 11 s (9 bands, 145 irreducible k-points) and 12 s (7 bands, 56 irreducible k-points) on 4 vCPUs (AMD EPYC).", "Together these used 7.6 vCPU-minutes."]}}